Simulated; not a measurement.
{"property": "binding energies and charge levels of a defect pair", "host": "β-Ga₂O₃", "formula": "Ga2O3", "space_group": "C2/m", "defect": "Sn on a site of Ga next to an interstitial O", "symbol": "Sn_Ga–O_i", "method": "The defects' values and the gaps are calculated by DFT, and not measured. The main ones are the hybrid HSE06's, with PBE0's and r²SCAN's beside them where those were obtained. The program is the DFT code, a plane-wave PAW code, at 420 eV, with one mean-value k-point in each supercell. In every functional the cell is held at r²SCAN's lattice, and the host's sites and the distances between them are r²SCAN's. At each charge r²SCAN relaxed many starts in the small cell (sites, bonds made or broken, spins and random moves), and the best of those in the main cell. HSE06 then relaxed the best few at the charges that might be stable, with further starts where a carrier might settle on one atom. PBE0, whose gap is wider, relaxed HSE06's lowest states again. Charged cells have Kumagai and Oba's correction (Phys. Rev. B 89, 195205), by our own code, with the static permittivity. Band edges are the perfect crystal's in the same functional, a hybrid's from a coarse mesh plus r²SCAN's change to a fine one, and they aren't shifted to the measured gap. As a check of the size, r²SCAN's lowest structures were relaxed again in the large cell. There is no spin–orbit coupling, dispersion term or vibrational energy. Each run's spin is collinear and fixed. Open shells with no net spin were tried only on dangling bonds in a covalent crystal, or where some moments had turned over by themselves. Holes on separate anions were mostly tried only with parallel spins, so their net spin is undecided.", "known_error": "Against 60 measured levels of pairs, most of them in Si and none a deep one in an oxide, this method's HSE06 missed by 0.09 eV on average and by at most 0.42, so close levels or spins may be in the wrong order, and 14 of the 60 came out metastable or at or beyond a band's edge. Against 18 measured binding energies HSE06 missed by 0.21 eV on average and by at most 0.74, nearly always binding too strongly. Other functionals' values weren't checked against measurements. Levels in wide-gap oxides and nitrides are probably less sure, since they move with the share of exact exchange. The large cell moved about 95% of r²SCAN's levels and bindings by 0.09 eV or less, though it tends to move a layered host's further. Searching 61 defects again, with three times the random moves, found a lower state in HSE06 for 5 of them, by 0.2 to 0.5 eV, and at 7 of 183 stable charges.", "definitions": "The two parts are nearest neighbours of their kinds of site, and an interstitial lies beside its partner or on an atom beside it. A binding energy is the separate parts' energy less the pair's, so it's positive where they attract. At a fixed charge the parts share it in the cheapest way that their counted states allow, which may leave a hole (h⁺) or an electron (e⁻) to the crystal. At a given Fermi level each has its own stable charge, and electrons come and go at that level. A neutral defect is the lowest of its neutral state and its charged ones with their carriers given to the crystal, at the band's edge or self-trapped. Each charge has the lowest sites, shape and spin that were found for it, so a level may join states on unlike sites. Levels are thermodynamic. Stable charges, structures and unlabelled values are HSE06's. A level at or just beyond an edge is of a localised state, and may lie inside the real gap, above all where HSE06's is too narrow. Another functional's values are for the same charges, from its own valence band, and may lie outside its own gap. They're left out where no such state was obtained in it, or its lowest isn't counted. A state isn't counted if a carrier has over 30% of its weight spread on the far half of the atoms, so shallow, hydrogen-like levels are missing, and such a donor or acceptor shows as charged across the gap. Nor is one in which the host breaks down at an extreme charge, by joining its anions with more holes than the parts bring or by further atoms leaving their sites, though most that have a milder charge's shape do count, as do most pairs with v_O at +2. Such states weren't searched in full. A state's energy is its cell's less the perfect cell's, with its electrons exchanged at the valence band's top and no reservoir for its atoms. Its nearest atoms are in Å from its middle. An atom's moment is the spin in its share of the cell, which can be a neighbour's dangling bond's. A small v is a vacancy.", "notes_with_values_in_HSE06_unless_they_name_another_method": ["Some of these results are doubtful; see the notes after them."], "band_gap_eV": {"HSE06": 4.18, "PBE0": 4.9, "r2SCAN": 3.03}, "binding_energies": {"at_fixed_charge": [{"reaction": "Sn_Ga(+1) + O_i(+1) → Sn_Ga–O_i(+2)", "binding_eV": {"HSE06": -0.45, "PBE0": -0.45, "r2SCAN": -0.42, "r2SCAN_in_the_large_cell": -0.42}}, {"reaction": "Sn_Ga(+1) + O_i(0) → Sn_Ga–O_i(+1)", "binding_eV": {"HSE06": -0.08, "PBE0": -0.09, "r2SCAN": -0.06, "r2SCAN_in_the_large_cell": -0.06}}, {"reaction": "Sn_Ga(+1) + O_i(-2) → Sn_Ga–O_i(-1)", "binding_eV": {"HSE06": 1.23, "PBE0": 1.23, "r2SCAN": 1.27, "r2SCAN_in_the_large_cell": 1.27}}], "by_fermi_level_in_HSE06": [{"fermi_level": "the host's own trapped hole's", "reaction": "Sn_Ga(+1) + O_i(+1) → Sn_Ga–O_i(+2)", "doubt": "Undecided, since in HSE06 it would move by -0.3 eV with the rearranged states that aren't counted.", "binding_eV": {"HSE06": -0.45}}, {"fermi_level": "mid-gap", "reaction": "Sn_Ga(+1) + O_i(0) → Sn_Ga–O_i(+1)", "binding_eV": {"HSE06": -0.08}}, {"fermi_level": "the conduction band's bottom", "reaction": "Sn_Ga(+1) + O_i(-2) → Sn_Ga–O_i(-1)", "binding_eV": {"HSE06": 1.23}}], "between_neutral_defects_in_HSE06": {"binding_eV": {"HSE06": 1.28}, "with_their_carriers_in_the_crystal": ["Sn_Ga(+1)"]}}, "stable_charges_in_HSE06": [2, 1, -1], "charge_transition_levels": [{"transition": "(+2/+1)", "above_valence_band_eV": {"HSE06": 1.08, "PBE0": 1.47, "r2SCAN": 0.28, "r2SCAN_in_the_large_cell": 0.28}, "below_conduction_band_in_HSE06_eV": 3.1}, {"transition": "(+1/-1)", "above_valence_band_eV": {"HSE06": 2.64, "PBE0": 3.03, "r2SCAN": 1.68, "r2SCAN_in_the_large_cell": 1.68}, "below_conduction_band_in_HSE06_eV": 1.55}], "levels_of_metastable_charges_between": [{"transition": "(+1/0)", "above_valence_band_eV": {"HSE06": 2.82, "r2SCAN": 1.68}, "below_conduction_band_in_HSE06_eV": 1.37}, {"transition": "(0/-1)", "above_valence_band_eV": {"HSE06": 2.46, "r2SCAN": 1.68}, "below_conduction_band_in_HSE06_eV": 1.73}], "parts_alone": {"Sn_Ga": {"stable_charges_in_HSE06": [1], "charge_transition_levels": []}, "O_i": {"stable_charges_in_HSE06": [1, 0, -2], "charge_transition_levels": [{"transition": "(+1/0)", "above_valence_band_eV": {"HSE06": 1.45, "PBE0": 1.84, "r2SCAN": 0.64, "r2SCAN_in_the_large_cell": 0.65}, "below_conduction_band_in_HSE06_eV": 2.73}, {"transition": "(0/-2)", "above_valence_band_eV": {"HSE06": 3.29, "PBE0": 3.69, "r2SCAN": 2.34, "r2SCAN_in_the_large_cell": 2.34}, "below_conduction_band_in_HSE06_eV": 0.89}], "levels_of_metastable_charges_between": [{"transition": "(0/-1)", "above_valence_band_eV": {"HSE06": 3.55, "PBE0": 3.94, "r2SCAN": 2.43, "r2SCAN_in_the_large_cell": 2.43}, "below_conduction_band_in_HSE06_eV": 0.64}, {"transition": "(-1/-2)", "above_valence_band_eV": {"HSE06": 3.04, "PBE0": 3.43, "r2SCAN": 2.25, "r2SCAN_in_the_large_cell": 2.26}, "below_conduction_band_in_HSE06_eV": 1.15}]}}, "states": [{"method": "HSE06", "charge": 2, "stable_for_fermi_levels_eV": [0.0, 1.08], "net_spin_μB": 1, "structure": "One Sn lies on a 6-fold site of Ga, with 7 O at 2.01 to 2.61 Å. One O lies between the sites, with 1 O at 1.32 Å. Those two atoms are 2.61 Å apart. Its largest moments, in μB, are 0.63 on O and 0.24 on O.", "energy_eV": {"HSE06": -2810.034}, "of_which_Kumagai_Oba_correction_eV": 0.834, "nearest_atoms": ["Sn -0.81 0.00 1.02", "O 0.81 0.00 -1.02", "O 2.11 0.01 -1.21", "O -2.79 0.00 0.68", "O -0.58 -1.64 -0.15", "O -0.58 1.64 -0.16", "O 1.15 0.00 1.73", "O -0.95 -1.52 2.46", "O -0.95 1.52 2.46", "Ga -0.91 1.54 -1.99", "Ga -0.91 -1.55 -1.99", "Ga 2.67 0.00 0.72", "O 0.49 1.52 -3.23", "O 0.49 -1.53 -3.23"], "next_state_found": {"method": "HSE06", "higher_by_eV": {"HSE06": 0.43}, "net_spin_μB": 1, "structure": "One Sn lies on a 6-fold site of Ga, with 6 O at 1.99 to 2.15 Å. One O lies 0.89 Å from a 3-fold site of O, with 1 O at 1.29 Å and 1 Ga at 2.02 Å. Those two atoms are 2.96 Å apart. Of the host's other atoms, these have drawn apart: Ga–O from 1.94 to 2.89 Å. Its largest moments, in μB, are 0.54 on O and 0.36 on O."}}, {"method": "HSE06", "charge": 1, "stable_for_fermi_levels_eV": [1.08, 2.64], "net_spin_μB": 0, "structure": "One Sn lies on a 6-fold site of Ga, with 6 O at 2.01 to 2.13 Å. One O lies between the sites, with 1 O at 1.43 Å and 2 Ga at 2.14 Å. Those two atoms are 2.62 Å apart.", "energy_eV": {"HSE06": -2808.951}, "of_which_Kumagai_Oba_correction_eV": 0.269, "nearest_atoms": ["Sn -0.69 0.00 1.11", "O 0.69 0.00 -1.11", "O 2.11 0.00 -1.28", "O -0.55 -1.69 0.03", "O -0.56 1.69 0.03", "O -2.69 0.00 0.81", "O 1.25 0.00 1.79", "O -0.84 1.51 2.60", "O -0.84 -1.52 2.60", "Ga -0.68 1.49 -1.82", "Ga -0.68 -1.49 -1.82", "O 0.61 1.56 -3.20", "O 0.60 -1.57 -3.20", "Ga 2.67 -0.01 0.60", "O -1.75 0.00 -2.07"], "next_state_found": {"method": "HSE06", "higher_by_eV": {"HSE06": 0.17}, "net_spin_μB": 0, "structure": "One Sn lies on a 6-fold site of Ga, with 6 O at 2.01 to 2.09 Å. One O lies 0.86 Å from a 3-fold site of O, with 1 O at 1.42 Å and 1 Sn at 2.01 Å. Those two atoms are 2.01 Å apart."}}, {"method": "HSE06", "charge": 0, "stable_for_fermi_levels_eV": null, "net_spin_μB": 1, "structure": "One O lies between the sites, with 2 Ga at 2.01 to 2.22 Å, 3 O at 2.11 to 2.60 Å and 1 Sn at 2.20 Å. One Sn lies on a 6-fold site of Ga, with 7 O at 2.04 to 2.20 Å. Those two atoms are 2.20 Å apart. Its largest moments, in μB, are 0.65 on O, 0.21 on O and 0.16 on O.", "energy_eV": {"HSE06": -2806.135}, "of_which_Kumagai_Oba_correction_eV": 0}, {"method": "HSE06", "charge": -1, "stable_for_fermi_levels_eV": [2.64, 4.18], "net_spin_μB": 0, "structure": "One O lies between the sites, with 3 Ga at 1.88 to 2.12 Å, 1 Sn at 2.09 Å and 2 O at 2.35 Å. One O lies between the sites, with 2 Ga at 1.95 to 2.00 Å, 1 Sn at 2.05 Å and 3 O at 2.35 to 2.53 Å. One Sn lies on a 6-fold site of Ga, with 7 O at 2.05 to 2.21 Å. A 3-fold site of O is empty, 1.01 Å from the O, 1.41 Å from the O and 1.85 Å from the Sn.", "energy_eV": {"HSE06": -2803.679}, "of_which_Kumagai_Oba_correction_eV": -0.004, "nearest_atoms": ["O -0.90 0.78 -0.09", "O 1.08 -0.37 -0.59", "Sn -0.24 -0.95 0.87", "Ga -0.23 0.49 -1.83", "Ga -0.45 2.21 1.05", "Ga 2.78 -0.93 0.18", "O -2.29 -1.08 0.74", "O -0.01 -2.69 -0.20", "O 1.64 -1.04 1.79", "Ga -2.98 0.62 0.34", "O -0.46 0.53 2.45", "O -0.46 -2.54 2.39", "O -2.40 2.27 0.95", "O 3.17 -1.04 -1.64", "O -1.31 2.02 -2.34"], "next_state_found": {"method": "HSE06", "higher_by_eV": {"HSE06": 0.03}, "net_spin_μB": 0, "structure": "One O lies between the sites, with 3 Ga at 2.02 to 2.18 Å, 1 Sn at 2.13 Å and 3 O at 2.38 to 2.41 Å. One Sn lies on a 6-fold site of Ga, with 7 O at 2.03 to 2.24 Å. Those two atoms are 2.13 Å apart. Of the host's other atoms, these have drawn together: O–Ga from 3.30 to 2.22 Å."}}], "search": {"charges_tried": [-3, -2, -1, 0, 1, 2, 3], "r2SCAN_relaxations_in_the_small_cell": 474, "r2SCAN_relaxations_in_the_main_cell": 49, "HSE06_relaxations": 32}, "host_crystal": {"lattice": "relaxed in r²SCAN", "primitive_cell_Å": ["0.0000 3.0389 0.0000", "-1.3883 0.0000 5.6397", "6.1273 -1.5195 0.0024"], "atoms_Å": ["Ga 0.7000 0.0000 1.6630", "Ga 4.0390 1.5195 3.9792", "Ga 3.9246 0.0000 1.0480", "Ga 0.8144 1.5195 4.5941", "O 1.1667 0.0000 3.4363", "O 3.5723 1.5195 2.2059", "O 2.0360 0.0000 0.3591", "O 2.7030 1.5195 5.2830", "O 5.0319 0.0000 4.2674", "O -0.2929 1.5195 1.3748"], "static_permittivity_in_r2SCAN_xx_yy_zz": [10.2, 10.4, 12.2], "supercells": {"small": {"atoms": 80, "nearest_image_Å": 9.5}, "main": {"atoms": 170, "nearest_image_Å": 12.6, "matrix": [[-2, -2, -1], [-4, 1, 0], [1, -1, -2]], "k_point": [0.23, -0.188, -0.083]}, "large": {"atoms": 340, "nearest_image_Å": 16.3}}}, "notes_on_the_results": {"notes_with_values_in_HSE06_unless_they_name_another_method": ["Sn_Ga–O_i(+1) was, in r²SCAN, 0.11 eV lower with its parts further apart, which isn't counted.", "O_i(+2) has a state in which atoms of the host have joined or left their sites to take the further holes, which isn't counted. It would lie under the less positive charges for a Fermi level below 0.57 eV.", "In HSE06 the host traps a hole by itself, 0.24 eV from the band's edge, so a further one that a defect holds no more than 0.05 eV deeper isn't counted."]}, "run_times": ["search of many r²SCAN relaxations, four at a time, in the small cell, 12 runs (80 to 81 atoms): 839 to 3,552 s each on 16 vCPUs (AMD EPYC).", "r²SCAN relaxation, in the main cell, 50 runs: 52 to 539 s each on 8 vCPUs (AMD EPYC).", "HSE06 band edges, in the primitive cell (10 atoms): 16 s on 32 vCPUs (AMD EPYC).", "r²SCAN band edges, in the primitive cell, 2 runs (10 atoms): 4 to 44 s each on 32 vCPUs (AMD EPYC).", "HSE06 relaxation, in the main cell, 33 runs: 7 to 23 s each on one H100.", "r²SCAN relaxation, in the large cell: 58 s on 32 vCPUs (AMD EPYC).", "r²SCAN relaxation, in the large cell, 4 runs: 6 to 12 s each on one H100.", "PBE0 relaxation, in the main cell, 5 runs: 6 to 9 s each on one H100.", "PBE0 band edges, in the primitive cell (10 atoms): 13 s on 32 vCPUs (AMD EPYC)."]}